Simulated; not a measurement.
{"formula": "BaSrBiMgO6", "space_group": "F-43m", "property": "magnetocrystalline anisotropy and orbital moments", "method": {"name": "r²SCAN with spin–orbit coupling, by second variation with a local stand-in for r²SCAN's exchange–correlation kernel in the spins' response", "program": "dft", "known_error": "On 20 ferromagnetic metals in our tests, given their measured structures and orders, it had the measured easy direction for 15 and the anisotropy constant within a factor of two for 10, but another order can reverse its sign."}, "notes": ["These values belong to the calculated collinear order, which may well not be the real one, and another order would have others.", "The finest k-mesh has 343 points, with 86 empty bands and a smearing of 0.1 eV.", "By its cubic symmetry the crystal has no anisotropy of second order.", "The remaining notes are on the crystal's structure and ground state.", "r²SCAN can give a metal moments that are too large, or that the real one lacks, and can choose the wrong order."], "caution": "The crystal's structure or ground state is in some doubt; see the notes after the results.", "values": {"anisotropy_constant_MJ_per_m3": null}, "structure": {"cell": {"a": 8.257}, "sites": [["Ba", "4a", 0, 0, 0], ["Sr", "4b", 0.5, 0.5, 0.5], ["Bi", "4c", 0.25, 0.25, 0.25], ["Mg", "4d", 0.75, 0.75, 0.75], ["O", "24g", 0.5012, 0.25, 0.25]], "relaxed_in": "r²SCAN", "starting_structure": "a calculated one from the Alexandria database"}, "ground_state": {"method": "r²SCAN", "program": "dft", "energy_above_hull_meV_per_atom": 94, "magnetic_order": "ferromagnetic"}, "notes_on_the_results": {"notes": ["None of the figures below is given as a value, since it is an oxide or a halide that comes out as a metal, which is often false and then spoils the anisotropy.", "Spin–orbit coupling is added to the collinear state by second variation. In r²SCAN the spin moments within atomic spheres are O 0.17 μB. The net spin moment gives μ₀M = 0.08 T.", "Orbital moments within atomic spheres are all under 0.002 μB.", "The remaining notes are on the crystal's structure and ground state.", "The crystal's carriers and moments are those of holes in its anions' p bands. A functional without exact exchange spreads such holes too far, and so can a hybrid on the same symmetric structure. A real crystal would probably trap them, on single anions or in bonds between two, and not be a magnetic metal."]}, "run_times": {"this_property": ["r²SCAN single point with force-theorem magnetic anisotropy (10 atoms, 7×7×7 k-mesh, spin-polarised): 59 s on 4 vCPUs (Intel Xeon)."]}}